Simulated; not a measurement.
{"formula": "CaFe2(P2O7)2", "space_group": "P-1", "property": "dielectric response", "method": {"name": "r²SCAN+U (U = 2.5 eV on Fe) finite displacements for the vibrations and the Born charges, by forces and Berry phases, and HSE06 perturbation theory for the electronic permittivity, at 0 K, in its magnetic order", "program": "dft", "known_error": "In our tests of this method on magnetic insulators in which HSE06 gave a value, most of them with a U, the electronic permittivity was typically 5% from the measured one (12 crystals, whose mean errors reached 10%), and the static one typically 7% (15, many measured at room temperature, whose mean errors reached 21%)."}, "notes": ["Perturbation theory here doesn't take r²SCAN with spin, so the electronic permittivity is HSE06's, on the same structure.", "The indices and the reflectance, at normal incidence, hold well below the gap and above the vibrations, and the polarisability is by Clausius and Mossotti's relation. A single permittivity is a mean over directions, and the single index and the reflectance follow from the mean electronic permittivity. The principal indices are listed lowest first, and the birefringence is their spread.", "Tensors have x along a and y in the plane of a and b, and a Born tensor is that of the atom at its site's listed position, with a row for each direction of the field. An element's sites are numbered in the structure's order.", "The listed frequencies are harmonic, at Γ and transverse, with each degenerate set given once. Stability away from Γ wasn't calculated.", "The remaining notes are on the crystal's structure and ground state.", "In our tests on oxides, the gap in r²SCAN with a U missed measured ones by 0.5 eV on average, and was about as often too wide as too narrow.", "r²SCAN+U can choose the wrong magnetic order, or give one to a crystal that really has none."], "structure": {"cell": {"a": 4.794, "b": 7.06, "c": 7.817, "alpha": 89.41, "beta": 88.05, "gamma": 72.41}, "sites": [["Ca", "1a", 0, 0, 0], ["Fe", "1b", 0, 0, 0.5], ["Fe", "1e", 0.5, 0.5, 0], ["P", "2i", 0.0408, 0.3802, 0.2452], ["P", "2i", 0.3852, 0.2189, 0.7112], ["O", "2i", 0.0912, 0.2039, 0.3612], ["O", "2i", 0.1014, 0.6604, 0.9191], ["O", "2i", 0.1842, 0.0863, 0.7224], ["O", "2i", 0.1885, 0.438, 0.6615], ["O", "2i", 0.3188, 0.4331, 0.2076], ["O", "2i", 0.385, 0.8276, 0.4295], ["O", "2i", 0.5071, 0.2289, 0.8902]], "relaxed_in": "r²SCAN+U (U = 2.5 eV on Fe)", "starting_structure": "a guess, made by putting other elements into another crystal's structure, and relaxing or resizing it with learned potentials"}, "values": {"static_permittivity": 11.2, "electronic_permittivity": 3.04, "ionic_permittivity": 8.12, "refractive_index": 1.74, "principal_refractive_indices": [1.711, 1.735, 1.787], "birefringence": 0.076, "reflectance_below_the_gap": 0.074, "electronic_polarisability_Å3_per_formula_unit": 24.4, "static_permittivity_tensor": [[11.8, -0.8, 2.4], [-0.8, 10.1, 0.8], [2.4, 0.8, 11.6]], "electronic_permittivity_tensor": [[3.09, 0.03, -0.12], [0.03, 3.01, 0], [-0.12, 0, 3.03]], "born_charges_e": [{"site": "Ca", "mean": 2.53, "tensor": [[2.16, -0.1, -0.27], [0, 2.88, -0.15], [-0.06, -0.12, 2.55]]}, {"site": "Fe1", "mean": 4.12, "tensor": [[4.18, -0.27, 0.05], [0.28, 4.16, -0.11], [-1.07, -0.14, 4.01]]}, {"site": "Fe2", "mean": 3.68, "tensor": [[4.05, 0.19, -0.9], [0.03, 3.3, -0.09], [0.25, 0.26, 3.69]]}, {"site": "P1", "mean": 4.14, "tensor": [[4.23, 0.4, 0.1], [-0.07, 4.26, -0.45], [-0.58, -0.75, 3.93]]}, {"site": "P2", "mean": 3.91, "tensor": [[4.24, -0.1, -0.28], [-0.11, 3.79, 0.8], [0.11, 0.74, 3.68]]}, {"site": "O1", "mean": -2.0, "tensor": [[-1.26, -0.45, 0.21], [-0.47, -2.6, 1.23], [0.43, 1.29, -2.13]]}, {"site": "O2", "mean": -1.87, "tensor": [[-2.04, 0.17, -0.73], [0.19, -1.66, 0.02], [-0.69, 0.04, -1.92]]}, {"site": "O3", "mean": -1.86, "tensor": [[-2.26, -0.7, -0.15], [-0.81, -1.56, -0.23], [-0.23, -0.24, -1.76]]}, {"site": "O4", "mean": -1.87, "tensor": [[-1.43, 0.85, 0.07], [0.87, -2.98, -0.27], [0.2, -0.42, -1.18]]}, {"site": "O5", "mean": -1.9, "tensor": [[-2.7, -0.56, 0.93], [-0.42, -1.21, 0.35], [0.96, 0.38, -1.77]]}, {"site": "O6", "mean": -1.87, "tensor": [[-2.35, 0.67, 0.92], [0.82, -1.47, -0.74], [0.89, -0.52, -1.79]]}, {"site": "O7", "mean": -1.85, "tensor": [[-1.61, -0.19, -0.51], [-0.15, -1.74, -0.54], [-0.64, -0.53, -2.18]]}], "infrared_active_frequencies_cm-1": [73, 98, 132, 138, 164, 187, 202, 208, 227, 231, 255, 257, 274, 299, 324, 356, 404, 419, 439, 484, 526, 528, 560, 596, 613, 738, 944, 990, 1020, 1047, 1096, 1154, 1169], "permittivity_that_each_adds": [1.76, 0.74, 0.41, 0.15, 0.31, 0.24, 0.45, 0.47, 0.13, 0.11, 0.14, 0.5, 0.58, 0.16, 0.33, 0.01, 0.2, 0.08, 0.15, 0.0, 0.05, 0.2, 0.03, 0.04, 0.07, 0.02, 0.1, 0.22, 0.07, 0.13, 0.08, 0.05, 0.16], "other_optical_frequencies_cm-1": [94, 137, 153, 179, 195, 218, 240, 245, 313, 348, 394, 406, 452, 484, 512, 518, 549, 566, 619, 752, 936, 1016, 1031, 1047, 1112, 1146, 1255], "highest_polar_longitudinal_frequency_cm-1": 1295}, "ground_state": {"method": "r²SCAN+U", "program": "dft", "energy_above_hull_meV_per_atom": 0, "magnetic_order": "ferrimagnetic"}, "notes_on_the_results": {"notes": ["Of the 8.12 that the ions add to the mean permittivity, 1.76 comes from the vibration at 73 cm⁻¹ (kinetic energy 77% Ca and 16% O) and 0.74 from that at 98 cm⁻¹ (42% O, 30% Ca and 18% Fe). The polar vibrations' mean frequency, weighted by what each adds and taken over inverse squares, is 127 cm⁻¹.", "The lowest optical vibration's kinetic energy is 77% Ca and 16% O, and the highest one's 63% O and 37% P.", "The structure's symmetry forbids piezoelectricity.", "For comparison, the crystal was relaxed again and calculated wholly in PBEsol, with a U of 3.5 eV on Fe. Its volume there is 0.4% larger. Its gap on the k-mesh is then 2.09 eV. That gives a mean electronic permittivity of 3.61 and a static one of 13.7, with the lowest vibration at 62 cm⁻¹. That relaxation, and any run in PBEsol with phonons or Berry phases, count in this record's times, but not in its values.", "The remaining notes are on the crystal's structure and ground state.", "Its opposed Fe moments are equal, as in an antiferromagnet, and it counts as ferrimagnetic only because no symmetry relates their sites."]}, "run_times": {"this_property": ["r²SCAN+U finite-difference Γ-point phonons with their ground state (21 atoms, 60 k-points, spin-polarised): 9.6 min on 16 vCPUs (AMD EPYC).", "r²SCAN+U single point with Berry-phase polarisation, 64 runs (21 atoms, 96 k-points, spin-polarised): 9 to 49 s each on 16 vCPUs, summing to 26 min.", "HSE06 single point (21 atoms, 24 k-points, spin-polarised): 34 s on 16 vCPUs (AMD EPYC).", "HSE06 DFPT permittivity and Born charges with their ground state (21 atoms, 24 k-points, further k-points of its own for the field's response, spin-polarised): 21 min on 32 vCPUs (Intel Xeon).", "PBEsol+U single point (21 atoms, 48 k-points, spin-polarised): 29 s on 4 vCPUs (Intel Xeon).", "PBEsol+U single point (21 atoms, 160 k-points, spin-polarised): 17 s on 16 vCPUs (AMD EPYC).", "PBEsol+U relaxation (21 atoms, 48 k-points, spin-polarised, 7 steps): 20 s on 16 vCPUs (AMD EPYC).", "PBEsol+U single point with band energies, 3 runs (21 atoms, 160 k-points, spin-polarised): from 18 s (bands at 15 k-points) to 29 s (bands at 155 k-points) on 16 vCPUs (AMD EPYC), summing to 74 s.", "PBEsol+U DFPT Γ-point phonons, permittivity and Born charges with their ground state (21 atoms, 60 k-points, further k-points of its own for the field's response, spin-polarised): 2.9 min on 16 vCPUs (AMD EPYC).", "Together these used 22 vCPU-hours."]}}